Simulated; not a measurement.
{"formula": "V7Ga3", "space_group": "C2/m", "property": "relaxed structure and formation energy", "method": {"name": "r²SCAN", "program": "dft", "known_error": "On magnetic metals in our tests, it missed measured formation enthalpies by 0.08 eV per atom and volumes by 2% on average. Its competing phases and elements may have used any of our builds. Put on one zero, their energies agreed within 0.13 meV per atom in nine of ten, but about one magnetic run in fifty ended in another state."}, "notes": ["A learned potential took the relaxation's first steps, and DFT finished it. No distortion of lower symmetry was looked for, except any that an order of spins or orbitals brings, so the crystal may be unstable against one.", "The hull is built from a list of measured and predicted phases of these elements, in the same method. Most of those were relaxed by a learned potential and then loosely by DFT, which in a few left the potential's cell as it was.", "In our tests the cohesive energies of 22 transition metals missed by 0.4 eV per atom on average, and a compound carries its elements' errors in proportion.", "The states at the Fermi level are averaged over about 0.1 eV.", "A label such as V1 counts that element's sites, in the structure's order.", "The formation energy is relative to bcc V and α-Ga.", "Our list of phases has no other structure of this formula, so none was compared.", "r²SCAN can give a metal moments that are too large, or that the real one lacks, and can choose the wrong order.", "r²SCAN's large moments on V made several metals' volumes over 5% too large in our tests."], "structure": {"cell": {"a": 13.172, "b": 4.225, "c": 5.285, "beta": 107.92}, "sites": [["V", "2a", 0, 0, 0], ["V", "4i", 0.1991, 0, 0.781], ["V", "4i", 0.3978, 0, 0.1086], ["V", "4i", 0.4005, 0, 0.6134], ["Ga", "2c", 0, 0, 0.5], ["Ga", "4i", 0.1999, 0, 0.2686]], "relaxed_in": "r²SCAN", "before_relaxation": {"source": "a calculated one from the Alexandria database", "space_group": "C2/m", "cell": {"a": 13.535, "b": 4.134, "c": 5.24, "beta": 110.23}, "sites": [["V", "2a", 0, 0, 0], ["V", "4i", 0.1965, 0, 0.7678], ["V", "4i", 0.3988, 0, 0.112], ["V", "4i", 0.3987, 0, 0.6134], ["Ga", "2c", 0, 0, 0.5], ["Ga", "4i", 0.1996, 0, 0.2565]]}}, "values": {"formation_energy_eV_per_atom": -0.261, "energy_above_hull_meV_per_atom": 21, "cohesive_energy_eV_per_atom": 4.38, "band_gap_eV": 0.0, "states_at_fermi_level_per_eV_per_atom": 0.55, "unenhanced_sommerfeld_coefficient_mJ_per_K2_per_mol_of_atoms": 1.29, "density_g_per_cm3": 6.72, "volume_Å3_per_atom": 13.99, "magnetic_order": "antiferromagnetic", "kind_of_order_is_decided_in_this_method": true, "net_moment_μB_per_formula_unit": 0.0, "dimensions_of_bonding": 3, "is_polar": false, "nearest_neighbours_Å": {"V–Ga": 2.55, "V–V": 2.61}, "neighbours": {"V1": "4 Ga (2 at 2.58 and 2 at 2.64 Å) and 10 V (4 at 2.66, 4 at 2.95 and 2 at 3.18 Å)", "V2": "5 Ga at 2.55 to 2.71 Å and 9 V at 2.63 to 3.18 Å", "V3": "9 V (8 at 2.61 to 2.66 and 1 at 3.24 Å) and 5 Ga (2 at 2.92, 2 at 2.97 and 1 at 2.98 Å)", "V4": "9 V at 2.61 to 3.20 Å and 5 Ga (2 at 2.65, 2 at 2.67 and 1 at 2.71 Å)", "Ga1": "12 V (8 at 2.59 to 2.65 and 4 at 2.97 Å)", "Ga2": "11 V at 2.55 to 2.98 Å"}, "shortest_distances_of_other_pairs_Å": {"Ga–Ga": 3.19}, "lowest_mixture_of_other_formulas": [{"formula": "V3Ga", "space_group": "Fm-3m", "share_of_atoms": 0.8, "formation_energy_eV_per_atom": -0.278, "structure_is_from": "our own calculations"}, {"formula": "VGa", "space_group": "P4/mmm", "share_of_atoms": 0.2, "formation_energy_eV_per_atom": -0.301, "structure_is_by_analogy": true}], "energy_above_that_mixture_meV_per_atom": 21}, "notes_on_the_results": {"notes": ["The relaxed crystal is itself among the listed phases, one from Alexandria."]}, "run_times": {"relaxation_and_ground_state": ["The learned potential PET-OMat, first guess at the structure, which DFT may not use (10 atoms): 10 s on 4 vCPUs (AMD EPYC).", "r²SCAN single point (10 atoms, 72 k-points, spin-polarised): 44 s on 4 vCPUs (AMD EPYC).", "r²SCAN single point, 3 runs (10 atoms, spin-polarised, light settings): from 31 s to 36 s (both of those: 240 k-points) on 16 vCPUs (AMD EPYC), summing to 1.7 min.", "r²SCAN relaxation, 2 runs (spin-polarised): 37 s (10 atoms, 315 k-points, 6 steps) and 43 s (20 atoms, 144 k-points, 7 steps) on 16 vCPUs (AMD EPYC).", "r²SCAN single point (10 atoms, 243 k-points, light settings): 11 s on 4 vCPUs (AMD EPYC).", "r²SCAN single point, 56 runs (spin-polarised): from 6 s (10 atoms, 243 k-points, light settings) to 42 s (20 atoms, 144 k-points, light settings) on 16 vCPUs (AMD EPYC), summing to 18 min.", "r²SCAN single point with band energies (20 atoms, 400 k-points, bands at 232 k-points, spin-polarised): 75 s on 16 vCPUs (AMD EPYC).", "Together these used 6.0 vCPU-hours."]}}